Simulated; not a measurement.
{"material": "amorphous Si₀.₉Al₀.₁O₁.₉₅ on monolayer WS₂", "family": "amorphous insulators on monolayer channels", "design": {"channel": "WS2", "host": "Si", "guest": "Al", "share": 0.1, "nitrogen": 0}, "what": "band alignment of amorphous Si₀.₉Al₀.₁O₁.₉₅ and monolayer WS₂, as the mean of 16 stacks", "method": "A stack is periodic, with one perfect trigonal prismatic sheet of 12 formula units between the two faces of a film of the insulator. The film was melted and quenched alone by the learned potential PET-MAD, with every mass set to 25 u, and four hydrogens on each face, which extra anions balance (two H₂O in an oxide). Restraints kept it within 21 Å, the anions apart, and each hydrogen on an anion near its face. That potential, with D3's dispersion, laid the sheet on the film and set the stack's height. Then r²SCAN+rVV10 relaxed its atoms for up to about eight steps at Γ, and r²SCAN at one other k-point lined up the sheet and the film's middle by the potentials at their atoms. The insulator's edges are medians over 6 cells of the glass alone, which PET-MAD quenched and r²SCAN relaxed. They are from PBE0 with 1/ε∞ of exact exchange, in one snapshot of PET-MAD's zero-point and 300 K vibrations. The sheet is cut from the 2H crystal, as r²SCAN+rVV10 relaxes that. Its edges are the free sheet's in HSE06, each moved as spin–orbit coupling moves r²SCAN's. The code is our DFT code, but for the crystal, the spin–orbit shifts and the glass's ε∞, which are VASP's. The optical permittivity is from r²SCAN in VASP.", "check_against_measurements": {"summary": "This method failed its check, against 20 barriers for holes by photoemission on MoS₂ and WS₂ of one or more layers. A change of insulator was 1.31 eV off (root mean square), where 0.5 was allowed and predicting no change gives 1.28. The values were 1.0 eV off, and the worst, one each of TiO₂ and ZnO, 2.5 eV. Three changes of channel on silica were 0.95 eV off, against 0.57. Six conduction edges by internal photoemission were from 0.4 eV too low to 1.4 eV too high. These figures are from before hydrogen was tethered to the anions in the melt. The channel's gap, which the barrier for electrons subtracts, is unchecked, as are the density, the permittivity and the bonds.", "properties": {}}, "caveats": ["The barriers rest on the dipoles of the film's faces, which the potential and the assumed amount of hydrogen set, and the standard errors leave that out. The potential feels no long-range field, and nothing keeps a film unpolarised. So a stack's barriers are for the film's middle, between faces whose own can differ by 2 eV. An insulator that is grown on a sheet may meet it quite differently, and its screening of the sheet's gap isn't included.", "A stack has a gap if r²SCAN gives it over 0.3 eV at its one k-point. The others are averaged in, and the mean is unsound if they are the majority.", "By our own rule, a cell is partly crystallised if its cations' strongest Bragg peak is over half a perfect crystal's. Glassy ones have 0.15 to 0.4 of it, and some lie between.", "The hybrid's gaps of these glasses can miss those of real films by about 2 eV either way. Silica's is 9.9 eV against a measured 8.9 (Afanas'ev and Stesmans, 2000).", "The quick quench leaves defects in some films, such as molecules of water, or silicon with under four anions."], "against_photoemission": "This very pair wasn't compared. In the check's SiO₂ on monolayer WS₂, the barrier for holes is 0.97 eV above one group's measured value. In the check's SiO₂ on multilayer WS₂, the insulator's conduction edge over the channel's valence edge is 0.59 eV above one group's measured value, and the barrier for holes is 0.85 eV above one group's measured value. This design may miss by another amount.", "percent_of_stacks_with_a_gap": 87.5, "channel_gap_ev": 2.09, "values": {"electron_barrier_ev": 2.832, "hole_barrier_ev": 4.398, "insulator_gap_ev": 9.32, "density_g_cm3": 2.259, "optical_permittivity": 2.162}, "standard_errors_of_sampling": {"electron_barrier_ev": 0.198, "hole_barrier_ev": 0.203, "insulator_gap_ev": 0.157, "density_g_cm3": 0.031, "optical_permittivity": 0.019}, "standard_deviation_between_stacks_ev": 0.735, "with_the_glass_edges_from": {"r2scan": {"electron_barrier_ev": 1.606, "hole_barrier_ev": 1.756}, "hse06": {"electron_barrier_ev": 1.845, "hole_barrier_ev": 2.637}, "dielectric_dependent_pbe0_at_rest": {"electron_barrier_ev": 2.916, "hole_barrier_ev": 4.597}}, "partly_crystallised_but_counted_with_the_rest": {"stacks": "0 of 16", "cells_of_the_glass": "0 of 6"}, "estimate_for_four_sheets": {"how": "No such stack was calculated. Four free sheets' edges are placed by the potentials at their outermost sheet's atoms, in the monolayer's line-up. They are from a 6×6 k-mesh, which can widen the gap by about 0.1 eV.", "electron_barrier_ev": 2.867, "hole_barrier_ev": 4.779, "channel_gap_ev": 1.674}, "definitions": "The barrier for holes is the channel's valence edge less the insulator's, and that for electrons is the insulator's conduction edge less the channel's. By our own rule, the glass's valence edge passes over one filled level for every 20 anions, which in oxides usually puts it 0.2 to 0.7 eV under the highest, and with nitrogen can put it further. Its conduction edge passes over up to as many empty levels that are spread over fewer than ten atoms.", "run_times": ["r²SCAN and HSE06 on the channel in our DFT code, 2 runs (3 to 12 atoms): 22 to 28 s each on 16 vCPUs (AMD EPYC, Intel Xeon).", "melt, quench and vibrations of the glass with PET-MAD, 6 runs (118 atoms): 2,426 to 2,746 s each on 4 vCPUs (AMD EPYC).", "r²SCAN relaxation of the glass in our DFT code, 6 runs (118 atoms): 82 to 181 s each on 16 vCPUs (AMD EPYC, Intel Xeon).", "levels of the glass in our DFT code, once with HSE06 and twice with dielectric-dependent PBE0, 6 runs (118 atoms): 219 to 574 s each on 16 vCPUs (AMD EPYC, Intel Xeon).", "melt and quench of the film with PET-MAD, 16 runs (139 atoms): 1,039 to 2,662 s each on 4 vCPUs (AMD EPYC, Intel Xeon).", "relaxation of the sheet on the film with PET-MAD and D3, 16 runs (175 atoms): 372 to 1,192 s each on 4 vCPUs (AMD EPYC).", "r²SCAN+rVV10 relaxation of the stack in our DFT code, 16 runs (175 atoms): 63 to 124 s each on 16 vCPUs (AMD EPYC, Intel Xeon)."]}